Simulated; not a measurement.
{"formula": "Tm2RuB6", "space_group": "Pbam", "property": "Bader charges", "method": {"name": "r²SCAN, with Bader's analysis of the density", "program": "our DFT code", "known_error": "In our tests on ten compounds of lanthanides with 4f in the core, our DFT code's charge on the lanthanide was 0.03 to 0.08 e higher than VASP's, and no other element's differed by more."}, "notes": ["Sites are numbered by element in the order of the structure's list, and are given only where an element's atoms differ by 0.05 e or more.", "A Bader charge is not an oxidation state: in a salt it's usually smaller, and in an alloy it also counts how the atoms share the space.", "Our own script averages the atoms' charges, and gives any maximum of the density on a bond between two like atoms of a non-metal or metalloid to those atoms.", "Electrons between the atoms, as in an electride, count as an atom's unless the density has a maximum there.", "The remaining notes are on the crystal's structure and ground state.", "Tm is calculated as trivalent, with its 4f electrons held in the core, so their moment and levels are left out. Its PAW file is pslibrary's, regenerated with an added f projector that was set by agreement with VASP."], "structure": {"cell": {"a": 9.039, "b": 11.399, "c": 3.607}, "sites": [["Tm", "4g", 0.0562, 0.1272, 0], ["Tm", "4g", 0.1786, 0.4143, 0], ["Ru", "4g", 0.1377, 0.679, 0], ["B", "4h", 0.0176, 0.2871, 0.5], ["B", "4h", 0.0535, 0.5667, 0.5], ["B", "4h", 0.1086, 0.97, 0.5], ["B", "4h", 0.1314, 0.8152, 0.5], ["B", "4h", 0.2088, 0.2341, 0.5], ["B", "4h", 0.2482, 0.5798, 0.5]], "relaxed_in": "r²SCAN", "starting_structure": "a calculated one from the Materials Project"}, "values": {"mean_charges_e": {"Tm": 1.69, "Ru": -0.03, "B": -0.56}, "charges_of_unlike_sites_e": {"Tm1": 1.61, "Tm2": 1.77, "B1": -0.53, "B2": -0.47, "B3": -0.81, "B4": -0.49, "B5": -0.53, "B6": -0.52}, "mean_basin_volumes_Å3": {"Tm": 12.4, "Ru": 14.4, "B": 8.9}}, "ground_state": {"method": "r²SCAN", "program": "our DFT code", "energy_above_hull_meV_per_atom": 0, "magnetic_order_without_4f_moments": "none"}, "run_times": {"this_property": ["Our DFT code, r²SCAN single point with Bader charges (36 atoms, 240 k-points): 44 s on 16 vCPUs (AMD EPYC)."]}}